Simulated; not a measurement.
{"formula": "BaCo4Sn6", "space_group": "I-42m", "property": "magnetic ground state among collinear orders", "method": {"name": "r²SCAN", "program": "dft", "known_error": "On metals of V to Ni other than oxides and halides in our tests, it told rightly whether a magnet has a net moment or is an antiferromagnet in 82 of 96, made strong magnets' net moments 14% too large on average, and gave moments to 13 of 22 that have no magnetic order. Its competing phases and elements may have used any of our builds. Put on one zero, their energies agreed within 0.13 meV per atom in nine of ten, but about one magnetic run in fifty ended in another state."}, "notes": ["The moments are spins alone, and a site's is that within a sphere whose radius is about 0.4 of its atom's shortest bond.", "The values with spin–orbit coupling rest on a further run, with no atom moved and the spins started along c. All the others leave it out.", "The polarisation is averaged over about 0.1 eV.", "r²SCAN puts the magnetic metals Cr, Fe and Co too low in energy beside many of their compounds, so one that has been made can seem unstable, most of all where that element is among its competing phases. r²SCAN puts grey tin, the reference for Sn, about 0.1 eV per atom too far below white tin, the metal (against the real difference in Mehl et al., arXiv:2010.07168). So a metal's formation energy can be about 0.1 eV too high for each Sn atom, as our fit to measured intermetallics also finds, with a wide scatter. That changes its energy above the hull only where elemental Sn is a competing phase.", "r²SCAN can give a metal moments that are too large, or that the real one lacks, and can choose the wrong order."], "caution": "Some of these results are doubtful; see the notes after them.", "values": {"magnetic_order": "ferromagnetic", "kind_of_order_is_decided_in_this_method": true, "net_moment_μB_per_formula_unit": 2.0, "magnetisation_T": 0.11, "site_moments_μB": {"Co": 0.64}, "spin_polarisation_at_fermi_level_percent": 99, "whole_band_gap_of_the_insulating_spin_eV": 0.54, "with_spin_orbit": {"sizes_of_spin_moments_μB": {"Co": 0.63}, "net_spin_moment_μB_per_formula_unit": 1.99}, "without_it_on_the_same_k_points": {"sizes_of_spin_moments_μB": {"Co": 0.63}, "net_spin_moment_μB_per_formula_unit": 2.0}, "list_of_orders": [{"order": "parallel spins", "energy_meV_per_magnetic_atom": 0}, {"order": "spins opposed in none of the Co–Co pairs at 2.66 Å, all at 4.79 Å and all at 5.02 Å", "energy_meV_per_magnetic_atom": 6.2}, {"order": "spins opposed in none of the Co–Co pairs at 2.66 Å, 1/4 at 4.79 Å and 1/4 at 5.02 Å", "energy_meV_per_magnetic_atom": 14.9}, {"order": "spins opposed in half of the Co–Co pairs at 2.66 Å, half at 4.79 Å and all at 5.02 Å", "energy_meV_per_magnetic_atom": 16.9}, {"order": "spins opposed in all of the Co–Co pairs at 2.66 Å, all at 4.79 Å and none at 5.02 Å (0.3 μB on Co)", "energy_meV_per_magnetic_atom": 27}]}, "structure": {"cell": {"a": 6.846, "c": 9.353}, "sites": [["Ba", "2a", 0, 0, 0], ["Co", "8i", 0.1554, 0.1554, 0.4149], ["Sn", "4c", 0, 0.5, 0], ["Sn", "8i", 0.1885, 0.1885, 0.6986]], "relaxed_in": "r²SCAN", "starting_structure": "a calculated one from the Open Quantum Materials Database"}, "ground_state": {"method": "r²SCAN", "program": "dft", "energy_above_hull_meV_per_atom": 142}, "notes_on_the_results": {"notes": ["By their coarse meshes of k-points, the list's energies can be several meV off.", "This is the lowest state found from 11 collinear starts. The list's distances and energies, per Co, are from rougher runs with fewer k-points, on the structure relaxed from parallel spins. With the two compared states relaxed and with the full k-points, the best other state lies 8.9 meV per Co higher. The list leaves out further states, from +22 up.", "It is a half-metal, with its gap in the minority spin."]}}